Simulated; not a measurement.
{"formula": "Co2ScSnO6", "space_group": "R3", "property": "surface energy and band edges", "of": {"face": "(0 0 0 1)", "terminations": ["Sc, with 3 O at 0.83 Å beneath it as cut", "Co, with 3 O at 0.85 Å beneath it as cut"]}, "method": {"name": "r²SCAN+U (U = 2.3 eV on Co) on a slab", "program": "dft"}, "notes": ["The cut breaks 13.1 Co–O (2.26 Å) and 13.1 Sc–O (2.19 Å) bonds per nm², for the two new faces together.", "The slab's two sides differ, so its energy and stress are their means, and any pair of numbers is in the order of the terminations.", "With a U, the d or f electrons at a face may have several states, and no other was sought.", "The slab is bare and stoichiometric. A learned potential (PET-OMat) chose its cut.", "The values leave out spin–orbit coupling.", "The remaining notes are on the crystal's structure and ground state.", "In our tests on oxides, the gap in r²SCAN with a U missed measured ones by 0.5 eV on average, and was about as often too wide as too narrow.", "r²SCAN+U can choose the wrong magnetic order, or give one to a crystal that really has none."], "caution": "Some of these results are doubtful; see the notes after them.", "structure": {"cell": {"a": 5.152, "c": 13.982}, "sites": [["Co", "3a", 0, 0, 0], ["Co", "3a", 0, 0, 0.4823], ["Sc", "3a", 0, 0, 0.2022], ["Sn", "3a", 0, 0, 0.691], ["O", "9b", -0.0005, 0.2922, 0.0882], ["O", "9b", 0.0069, 0.6392, 0.262]], "relaxed_in": "r²SCAN+U (U = 2.3 eV on Co)", "starting_structure": "a calculated one from the Alexandria database", "slab": {"atoms": 50, "thickness_A": 23.3, "surface_cell": {"a": 5.15, "b": 5.15, "gamma": 120.0}}}, "values": {"mean_surface_energy_J_per_m2": null, "ionisation_energy_eV": null, "electron_affinity_eV": null}, "ground_state": {"method": "r²SCAN+U", "program": "dft", "energy_above_hull_meV_per_atom": 65, "magnetic_order": "ferromagnetic"}, "notes_on_the_results": {"notes": ["Those differ slightly, which adds to the error of any difference between the runs, and can by itself fail a check.", "As cut, the slab has an electric field inside, from a polar cut or from charge that passes between its sides, and it wasn't relaxed. Another termination of this face needn't have one. Such a field tilts a slab's levels, and makes its energy depend on its thickness. So its figures are unreliable, and none is given as a value."], "on_the_method": {"known_error": "None applies, since it gives no value."}}, "run_times": {"this_property": ["The learned potential PET-OMat, first guess at the structure, which DFT may not use (10 atoms): 6 s on 4 vCPUs (Intel Xeon).", "The learned potential PET-OMat, screening and relaxations of candidate slabs, 5 runs (at most 96 atoms): from 94 s (1 face) to 6.3 min (14 faces) on 16 vCPUs, summing to 14 min.", "r²SCAN+U single point, 14 runs (spin-polarised): from 11 s (20 atoms, 54 k-points) to 33 min (50 atoms, 110 k-points, cell with vacuum) on 16 vCPUs, summing to 87 min.", "r²SCAN+U single point, 5 runs (10 atoms, spin-polarised): from 23 s (96 k-points) to 53 s (112 k-points) on 4 vCPUs (Intel Xeon), summing to 3.0 min.", "r²SCAN+U single point, 2 runs (spin-polarised, cell with vacuum): 7.4 min (60 atoms, 12 k-points) and 34 min (50 atoms, 16 k-points) on 16 vCPUs.", "r²SCAN+U single point (120 atoms, 6 k-points, spin-polarised, cell with vacuum): 6.1 h on 32 vCPUs (Intel Xeon).", "r²SCAN+U single point, with its SCF unconverged, 2 runs (50 atoms, 110 k-points, spin-polarised, cell with vacuum): 87 min to 2.9 h each on 32 vCPUs (Intel Xeon).", "r²SCAN+U single point, with its SCF unconverged (120 atoms, 6 k-points, spin-polarised, cell with vacuum): 45 min on 16 vCPUs (AMD EPYC).", "r²SCAN+U single point, out of memory (50 atoms, 110 k-points, spin-polarised, cell with vacuum): 10 s on 32 vCPUs (Intel Xeon).", "r²SCAN+U single point, unfinished (120 atoms, 48 k-points, spin-polarised, cell with vacuum): 54 min on 32 vCPUs (Intel Xeon).", "r²SCAN+U relaxation in a fixed cell, 3 runs (spin-polarised): from 10 s (10 atoms, 120 k-points, 5 steps) to 3.5 min (40 atoms, 9 k-points, cell with vacuum, 12 steps) on 16 vCPUs (AMD EPYC), summing to 5.5 min.", "r²SCAN+U single point with band energies (60 atoms, 12 k-points, bands at 29 k-points, spin-polarised, cell with vacuum): 4.9 min on 16 vCPUs (Intel Xeon).", "r²SCAN+U single point with band energies (10 atoms, 4×4×4 k-mesh, bands at 1 k-point, spin-polarised): 16 s on 4 vCPUs (Intel Xeon).", "HSE06 single point with band energies (10 atoms, 4×4×4 k-mesh, bands at 1 k-point, spin-polarised): 31 s on 16 vCPUs (AMD EPYC).", "HSE06 single point, with its SCF unconverged, 2 runs (40 atoms, 6 k-points, spin-polarised, cell with vacuum): 2.5 to 7.4 min each on 16 vCPUs (AMD EPYC).", "Together these used 422 vCPU-hours.", "These runs were for 7 cuts of its faces together."]}}